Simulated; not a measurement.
{"formula": "ZnPo", "space_group": "P6_3mc", "property": "effective masses", "method": {"name": "r²SCAN+rVV10 without spin–orbit coupling or phonons, as the bare bands' conductivity masses, averaged over each edge's carriers at 300 K", "program": "The DFT code and BoltzTraP2 26.3.1", "known_error": "In our tests on two lead chalcogenides, of whose gaps spin–orbit coupling takes much, masses without it were about four times the measured ones or more."}, "notes": ["A carrier's mass is the harmonic mean over directions.", "The distance to the next band is the least at one k-point, among the states within 0.1 eV of the edge.", "A density-of-states mass gives the effective density of states at 300 K, and can lie under the conductivity mass where a band isn't parabolic.", "Spin–orbit coupling splits a degenerate valence top, and can make the holes' density-of-states mass lighter.", "The remaining notes are on the crystal's structure and ground state.", "Nearly all the compounds of Po from which the hull is built are copies of like elements' compounds, so a missing competing phase is likelier than usual.", "Without spin–orbit coupling, the gap in r²SCAN+rVV10 of a compound of Pb, Bi or Po can be far wider than the real one, as it is in PbTe and Bi₂Te₃.", "With spin–orbit coupling a gap in r²SCAN+rVV10 is usually too narrow, so it needn't be nearer the real one than the gap without."], "caution": "Some of these results are doubtful; see the notes after them.", "values": {"electron_mass_mₑ": 0.022, "electron_masses_by_direction_mₑ": {"in the ab plane": 0.021, "along c": 0.025}, "electron_density_of_states_mass_mₑ": 0.019, "effective_density_of_conduction_states_at_300_K_per_cm3": 6.4e+16, "conduction_bottom_at": "Γ", "distance_to_the_next_conduction_band_eV": 0.91, "hole_mass_mₑ": 0.67, "hole_masses_by_direction_mₑ": {"in the ab plane": 0.59, "along c": 0.9}, "hole_density_of_states_mass_mₑ": 1.0, "effective_density_of_valence_states_at_300_K_per_cm3": 2.6e+19, "valence_top_at": "Γ", "distance_to_the_next_valence_band_eV": 0.0}, "structure": {"cell": {"a": 4.433, "c": 7.305}, "sites": [["Zn", "2b", "1/3", "2/3", 0], ["Po", "2b", "1/3", "2/3", 0.3734]], "relaxed_in": "r²SCAN+rVV10", "starting_structure": "a guess, made by putting other elements into another crystal's structure, with its cell estimated from like compounds, by learned potentials and a fit to DFT's volumes"}, "ground_state": {"method": "r²SCAN+rVV10", "program": "dft", "energy_above_hull_meV_per_atom": 7, "magnetic_order": "none"}, "notes_on_the_results": {"notes": ["Spin–orbit coupling, which is left out, takes much of HSE06's gap, so the real masses may be far from these, and even several times lighter.", "Two bands meet at the valence top, to within 5 meV.", "With spin–orbit coupling HSE06 leaves little or no gap, so the real crystal may be a semimetal without these band edges.", "The remaining notes are on the crystal's structure and ground state.", "The crystal lies 7 meV per atom above another structure of this formula, a measured one (COD 1523089) in space group F-43m."]}, "run_times": {"this_property": ["r²SCAN+rVV10 single point with band energies, 4 runs (4 atoms, 245 k-points): from 17 s (bands at 29 k-points) to 24 s (bands at 67 k-points) on 4 vCPUs (Intel Xeon), summing to 88 s.", "r²SCAN+rVV10 single point with band energies, 2 runs (4 atoms, 245 k-points, bands at 320 k-points): 17 to 20 s each on 16 vCPUs (Intel Xeon).", "BoltzTraP2, band interpolation and Boltzmann transport (4 atoms, 4 bands, 203 irreducible k-points): 16 s on 4 vCPUs (AMD EPYC).", "Together these used 17 vCPU-minutes."]}}